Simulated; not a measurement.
{"formula": "Y3Ga5Al6", "space_group": "Pmmn", "property": "relaxed structure and formation energy", "method": {"name": "r²SCAN", "program": "dft", "known_error": "On alloys and other crystals with few anions or none in our tests, it missed measured formation enthalpies by 0.05 eV per atom and volumes by 1.5% on average. Its competing phases and elements may have used any of our builds. Put on one zero, their energies agreed within 0.13 meV per atom in nine of ten, but about one magnetic run in fifty ended in another state."}, "notes": ["The hull is built from a list of measured and predicted phases of these elements, in the same method. Most of those were relaxed by a learned potential and then loosely by DFT, which in a few left the potential's cell as it was.", "In our tests the cohesive energies of 22 transition metals missed by 0.4 eV per atom on average, and a compound carries its elements' errors in proportion.", "The states at the Fermi level are averaged over about 0.1 eV.", "A label such as Y1 counts that element's sites, in the structure's order.", "The formation energy is relative to hcp Y (ferromagnetic in r²SCAN, unlike the real metal; the moments lower that metal by about 40 meV per Y atom), α-Ga and fcc Al.", "Our list of phases has no other structure of this formula, so none was compared."], "values": {"formation_energy_eV_per_atom": -0.455, "energy_above_hull_meV_per_atom": 26, "cohesive_energy_eV_per_atom": 3.89, "band_gap_eV": 0.0, "states_at_fermi_level_per_eV_per_atom": 0.2, "unenhanced_sommerfeld_coefficient_mJ_per_K2_per_mol_of_atoms": 0.47, "density_g_per_cm3": 4.88, "volume_Å3_per_atom": 18.88, "magnetic_order": "none", "dimensions_of_bonding": 3, "is_polar": false, "nearest_neighbours_Å": {"Ga–Al": 2.51, "Al–Al": 2.62, "Y–Ga": 3.06}, "neighbours": {"Y1": "6 Ga (2 at 3.17 and 4 at 3.20 Å) and 10 Al at 3.30 to 3.46 Å", "Y2": "6 Ga (2 at 3.06 and 4 at 3.10 Å) and 7 Al at 3.11 to 3.38 Å", "Ga1": "6 Al (2 at 2.77, 2 at 2.84 and 2 at 3.26 Å), 2 Ga at 3.05 Å and 4 Y at 3.10 Å [cuboctahedron]", "Ga2": "5 Al (2 at 2.56, 1 at 2.61 and 2 at 2.68 Å), 1 Ga at 3.05 Å and 3 Y (2 at 3.06 and 1 at 3.17 Å)", "Ga3": "5 Al at 2.51 to 2.67 Å and 4 Y (2 at 3.10 and 2 at 3.20 Å)", "Al1": "2 Al at 2.62 Å, 6 Ga (4 at 2.68 and 2 at 3.26 Å) and 4 Y (2 at 3.11 and 2 at 3.43 Å)", "Al2": "4 Ga (2 at 2.61 and 2 at 2.84 Å), 4 Al at 2.84 Å and 4 Y (2 at 3.22 and 2 at 3.46 Å) [distorted cuboctahedron]", "Al3": "4 Ga (2 at 2.57, 1 at 2.67 and 1 at 2.77 Å), 2 Al at 2.84 Å and 4 Y (2 at 3.16, 1 at 3.32 and 1 at 3.38 Å) [2 more Al at 3.28 Å]", "Al4": "4 Ga (1 at 2.51, 2 at 2.56 and 1 at 2.61 Å), 1 Al at 2.62 Å and 4 Y (2 at 3.18 and 2 at 3.30 Å)"}, "lowest_mixture_of_other_formulas": [{"formula": "YGa2", "space_group": "P6/mmm", "share_of_atoms": 0.536, "formation_energy_eV_per_atom": -0.773, "structure_is_from": "the Materials Project"}, {"formula": "Al", "share_of_atoms": 0.321}, {"formula": "YAl3", "space_group": "P6_3/mmc", "share_of_atoms": 0.143, "formation_energy_eV_per_atom": -0.468, "structure_is_from": "the Materials Project"}], "energy_above_that_mixture_meV_per_atom": 26}, "structure": {"origin_choice": 2, "cell": {"a": 4.172, "b": 12.785, "c": 9.909}, "sites": [["Y", "2a", 0.25, 0.25, 0.2382], ["Y", "4e", 0.25, 0.5733, 0.2515], ["Ga", "2a", 0.25, 0.25, 0.7109], ["Ga", "4e", 0.25, 0.1181, 0.967], ["Ga", "4e", 0.25, 0.5853, 0.6392], ["Al", "2b", 0.25, 0.75, 0.0364], ["Al", "2b", 0.25, 0.75, 0.4834], ["Al", "4e", 0.25, 0.0988, 0.5112], ["Al", "4e", 0.25, 0.5776, 0.8928]], "relaxed_in": "r²SCAN", "before_relaxation": {"source": "a calculated one from the Alexandria database", "space_group": "Pmmn", "origin_choice": 2, "cell": {"a": 4.214, "b": 12.845, "c": 9.96}, "sites": [["Y", "2a", 0.25, 0.25, 0.2397], ["Y", "4e", 0.25, 0.5715, 0.2516], ["Ga", "2a", 0.25, 0.25, 0.7193], ["Ga", "4e", 0.25, 0.1163, 0.9671], ["Ga", "4e", 0.25, 0.5859, 0.6364], ["Al", "2b", 0.25, 0.75, 0.0393], ["Al", "2b", 0.25, 0.75, 0.4785], ["Al", "4e", 0.25, 0.1008, 0.5142], ["Al", "4e", 0.25, 0.5798, 0.8904]]}}, "notes_on_the_results": {"notes": ["DFT reaches this structure both by itself and after a learned potential has taken the relaxation's first steps. No distortion of lower symmetry was looked for, except any that an order of spins or orbitals brings, so the crystal may be unstable against one.", "No moments survive from a start with parallel spins."]}, "run_times": {"relaxation_and_ground_state": ["The learned potential PET-MAD, first guess at the structure, which DFT may not use (28 atoms): 12 s on 4 vCPUs (Intel Xeon).", "r²SCAN single point, 2 runs (28 atoms, 20 k-points, spin-polarised): 31 to 37 s each on 4 vCPUs.", "r²SCAN single point, 3 runs (28 atoms): from 11 s (72 k-points, light settings) to 24 s (168 k-points) on 16 vCPUs (Intel Xeon), summing to 49 s.", "r²SCAN relaxation, 3 runs (28 atoms): from 13 s (32 k-points, 4 steps) to 78 s (84 k-points, 7 steps) on 16 vCPUs, summing to 2.0 min.", "r²SCAN single point with band energies (28 atoms, 84 k-points, bands at 102 k-points): 29 s on 16 vCPUs (AMD EPYC).", "Together these used 59 vCPU-minutes."]}}